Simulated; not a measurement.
{"material": "amorphous Lu₀.₈Hf₀.₂O₁.₆ on Ge", "family": "amorphous insulators on silicon, germanium and other cubic channels", "design": {"channel": "Ge", "host": "Lu", "guest": "Hf", "share": 0.2, "nitrogen": 0}, "what": "one periodic stack of amorphous Lu₀.₈Hf₀.₂O₁.₆ and Ge(001), with two interfaces", "formula": "Hf9Lu36Ge88O88", "method": "A stack is periodic, with two abrupt interfaces on Ge(001), and has no native oxide, interlayer, hydrogen or fixed charge. The insulator has just enough extra anions to take the electrons of the faces' cut bonds. The insulator was melted and quenched between the faces by the learned potential PET-MAD, with every mass set to 25 u, under restraints that keep the channel whole, its back bonds free of anions, the anions apart and the film unpolarised. Then r²SCAN relaxed it for up to about eight steps at one k-point, with the channel's inner planes held, and lined up the two sides by the potentials at their atoms. The insulator's edges are medians over 6 cells of the glass alone, which PET-MAD quenched and r²SCAN relaxed. They are from PBE0 with 1/ε∞ of exact exchange, in one snapshot of PET-MAD's zero-point and 300 K vibrations. The channel's edges are HSE06's at r²SCAN's lattice, with the valence edge raised as spin–orbit coupling raises r²SCAN's. The code is our DFT code, but for the channel's lattice and spin–orbit shift and the glass's ε∞, which are VASP's.", "check_against_measurements": {"summary": "This method failed its check, against internal photoemission from one group on 12 channels and photoemission from seven groups on silicon. Between channels, a change in the insulator's conduction edge over the channel's valence edge was 0.68 eV off (root mean square), where 0.5 was allowed and predicting no change gives 0.70. A change of insulator was 0.69 eV off for electrons, against 0.64, and 0.87 for holes, against 0.92. Without silica, both were about twice as far off as predicting no change. Against internal photoemission, the conduction edges of insulators other than silica lay 0.5 eV too low on silicon, on average, and 0.5 eV too high on germanium. Barriers for holes were 0.7 eV too high on average, and Al₂O₃'s and HfO₂'s on silicon 0.9 to 2.3 eV too high. Nine of the alloy channels weren't compared, SiGe among them. The channel's gap, which the barrier for electrons subtracts, is unchecked, as are the density, the permittivity and the bonds.", "properties": {}}, "caveats": ["The potential feels no long-range field, and it sets where the ions near the interface end up, and so the interface's dipole. Melting eight pairs again in r²SCAN moved their mean barriers by up to 0.7 eV, and the standard errors leave that out.", "A stack has a gap if r²SCAN gives it over 0.3 eV at its one k-point. The others are averaged in, and the mean is unsound if they are the majority.", "By our own rule, a cell is partly crystallised if its cations' strongest Bragg peak is over half a perfect crystal's. Glassy ones have 0.15 to 0.4 of it, and some lie between.", "The hybrid's gaps of these glasses can miss those of real films by about 2 eV either way. Silica's is 9.9 eV against a measured 8.9 (Afanas'ev and Stesmans, 2000)."], "this_stack": {"electron_barrier_ev": 3.025, "hole_barrier_ev": 2.171, "r2scan_gap_at_one_k_point_ev": 0.884}, "mean_of_all_stacks": {"electron_barrier_ev": 2.73, "hole_barrier_ev": 2.466, "percent_with_a_gap": 100.0}, "partly_crystallised": false, "strongest_bragg_peak_of_the_cations": 0.376, "mean_atom_of_the_channel_faces": {"bonds_to_insulator_anions": 2.0, "bonds_to_insulator_cations": 0.0, "bonds_along_the_face": 0.0, "share_with_under_four_bonds": 0.0}, "largest_force_left_ev_angstrom": 0.06, "quench_ps": 13.8, "structure_from_learned_potential": {"lattice_angstrom": [[11.361, 0.0, 0.0], [0.0, 11.361, 0.0], [0.0, 0.0, 30.124]], "sites_fractional": [["Ge", 0.9812, 0.9802, 0.4671], ["Ge", 0.2754, 0.2624, 0.4749], ["Ge", 0.0237, 0.507, 0.4751], ["Ge", 0.2338, 0.7153, 0.4659], ["Ge", 0.5235, 0.0224, 0.4749], ["Ge", 0.7361, 0.2328, 0.4756], ["Ge", 0.4845, 0.4773, 0.474], ["Ge", 0.7693, 0.7597, 0.4679], ["Ge", 0.1309, 0.3682, 0.427], ["Ge", 0.3835, 0.1259, 0.4262], ["Ge", 0.1293, 0.8706, 0.4241], ["Ge", 0.3766, 0.6102, 0.422], ["Ge", 0.628, 0.3728, 0.4273], ["Ge", 0.8688, 0.1237, 0.4238], ["Ge", 0.6238, 0.8769, 0.4264], ["Ge", 0.8824, 0.6164, 0.4254], ["Ge", 0.0001, 0.2491, 0.3792], ["Ge", 0.2539, 0.0022, 0.3792], ["Ge", 0.0002, 0.7486, 0.3774], ["Ge", 0.2466, 0.4928, 0.3762], ["Ge", 0.5025, 0.2512, 0.3779], ["Ge", 0.7464, 0.9978, 0.3768], ["Ge", 0.4998, 0.7488, 0.3791], ["Ge", 0.7507, 0.4979, 0.3791], ["Ge", 0.125, 0.125, 0.33], ["Ge", 0.375, 0.375, 0.33], ["Ge", 0.125, 0.625, 0.33], ["Ge", 0.375, 0.875, 0.33], ["Ge", 0.625, 0.125, 0.33], ["Ge", 0.875, 0.375, 0.33], ["Ge", 0.625, 0.625, 0.33], ["Ge", 0.875, 0.875, 0.33], ["Ge", 0.0, 0.0, 0.2828], ["Ge", 0.25, 0.25, 0.2828], ["Ge", 0.0, 0.5, 0.2828], ["Ge", 0.25, 0.75, 0.2828], ["Ge", 0.5, 0.0, 0.2828], ["Ge", 0.75, 0.25, 0.2828], ["Ge", 0.5, 0.5, 0.2828], ["Ge", 0.75, 0.75, 0.2828], ["Ge", 0.125, 0.375, 0.2357], ["Ge", 0.375, 0.125, 0.2357], ["Ge", 0.125, 0.875, 0.2357], ["Ge", 0.375, 0.625, 0.2357], ["Ge", 0.625, 0.375, 0.2357], ["Ge", 0.875, 0.125, 0.2357], ["Ge", 0.625, 0.875, 0.2357], ["Ge", 0.875, 0.625, 0.2357], ["Ge", 0.0, 0.25, 0.1886], ["Ge", 0.25, 0.0, 0.1886], ["Ge", 0.0, 0.75, 0.1886], ["Ge", 0.25, 0.5, 0.1886], ["Ge", 0.5, 0.25, 0.1886], ["Ge", 0.75, 0.0, 0.1886], ["Ge", 0.5, 0.75, 0.1886], ["Ge", 0.75, 0.5, 0.1886], ["Ge", 0.125, 0.125, 0.1414], ["Ge", 0.375, 0.375, 0.1414], ["Ge", 0.125, 0.625, 0.1414], ["Ge", 0.375, 0.875, 0.1414], ["Ge", 0.625, 0.125, 0.1414], ["Ge", 0.875, 0.375, 0.1414], ["Ge", 0.625, 0.625, 0.1414], ["Ge", 0.875, 0.875, 0.1414], ["Ge", 0.0028, 0.0027, 0.0952], ["Ge", 0.2462, 0.2588, 0.0922], ["Ge", 0.9996, 0.4943, 0.0934], ["Ge", 0.2542, 0.7519, 0.0968], ["Ge", 0.4938, 0.0081, 0.0917], ["Ge", 0.7417, 0.258, 0.0905], ["Ge", 0.5, 0.494, 0.0907], ["Ge", 0.7424, 0.7565, 0.0961], ["Ge", 0.1227, 0.378, 0.0407], ["Ge", 0.3688, 0.1388, 0.0432], ["Ge", 0.1384, 0.8815, 0.0507], ["Ge", 0.3684, 0.6263, 0.0489], ["Ge", 0.6118, 0.3694, 0.0347], ["Ge", 0.8813, 0.1351, 0.0494], ["Ge", 0.6249, 0.8836, 0.0463], ["Ge", 0.8615, 0.6201, 0.0538], ["Ge", 0.0087, 0.2358, 0.9935], ["Ge", 0.2243, 0.0314, 0.998], ["Ge", 0.0016, 0.7453, 0.0181], ["Ge", 0.2146, 0.5456, 0.9991], ["Ge", 0.4946, 0.2202, 0.9823], ["Ge", 0.7947, 0.9763, 0.0066], ["Ge", 0.5053, 0.7426, 0.0039], ["Ge", 0.7254, 0.5348, 0.9982], ["O", 0.5965, 0.1056, 0.9697], ["O", 0.9902, 0.9686, 0.6036], ["O", 0.1623, 0.4115, 0.6962], ["O", 0.9877, 0.2142, 0.5969], ["Lu", 0.3835, 0.848, 0.5615], ["O", 0.876, 0.9618, 0.7062], ["Hf", 0.9495, 0.0616, 0.6606], ["O", 0.3582, 0.0703, 0.7105], ["O", 0.6943, 0.8636, 0.7916], ["O", 0.6268, 0.6576, 0.9804], ["Lu", 0.4187, 0.6856, 0.6467], ["O", 0.1039, 0.4066, 0.8105], ["Lu", 0.8746, 0.8169, 0.5611], ["O", 0.996, 0.4594, 0.5293], ["O", 0.2719, 0.4059, 0.872], ["O", 0.329, 0.9248, 0.8605], ["O", 0.3797, 0.3707, 0.4984], ["O", 0.2992, 0.0087, 0.9467], ["Lu", 0.3265, 0.1146, 0.8821], ["Hf", 0.2841, 0.389, 0.8046], ["O", 0.6395, 0.5912, 0.772], ["O", 0.9029, 0.7749, 0.9108], ["O", 0.8924, 0.8552, 0.4855], ["O", 0.02, 0.7161, 0.5878], ["O", 0.1115, 0.9655, 0.7816], ["Lu", 0.7157, 0.7155, 0.9136], ["O", 0.7798, 0.6579, 0.8506], ["O", 0.7426, 0.3506, 0.648], ["Lu", 0.4802, 0.1939, 0.7614], ["O", 0.7958, 0.4428, 0.832], ["Lu", 0.6604, 0.9114, 0.6243], ["O", 0.9508, 0.974, 0.8609], ["Hf", 0.3517, 0.0435, 0.6432], ["O", 0.0865, 0.6409, 0.9829], ["O", 0.8863, 0.7473, 0.768], ["Lu", 0.4507, 0.5957, 0.7552], ["O", 0.3297, 0.5762, 0.6932], ["O", 0.496, 0.5367, 0.6145], ["O", 0.5219, 0.0698, 0.8731], ["O", 0.4156, 0.7857, 0.787], ["O", 0.0105, 0.4742, 0.6188], ["Lu", 0.3725, 0.3952, 0.6812], ["O", 0.6322, 0.1774, 0.7157], ["O", 0.3506, 0.8704, 0.6631], ["O", 0.5361, 0.4364, 0.7129], ["O", 0.7893, 0.5403, 0.5898], ["O", 0.8578, 0.0943, 0.7883], ["Lu", 0.7106, 0.7338, 0.7338], ["O", 0.5213, 0.7149, 0.707], ["Lu", 0.8753, 0.3867, 0.5794], ["Lu", 0.1366, 0.5711, 0.5734], ["Hf", 0.1619, 0.5936, 0.7207], ["O", 0.4615, 0.9754, 0.523], ["O", 0.7163, 0.2166, 0.8847], ["Hf", 0.6401, 0.5443, 0.8361], ["O", 0.3174, 0.7589, 0.5096], ["O", 0.6292, 0.1289, 0.4939], ["Lu", 0.7179, 0.0198, 0.7459], ["O", 0.1025, 0.9647, 0.6822], ["Lu", 0.1354, 0.0987, 0.569], ["O", 0.5531, 0.6683, 0.8743], ["O", 0.9674, 0.3006, 0.9433], ["Lu", 0.0192, 0.8428, 0.7332], ["O", 0.7937, 0.5354, 0.9461], ["Lu", 0.0277, 0.345, 0.7432], ["Lu", 0.0611, 0.6684, 0.9044], ["Lu", 0.3876, 0.5507, 0.889], ["O", 0.7828, 0.0924, 0.6325], ["O", 0.2842, 0.5356, 0.9488], ["Hf", 0.6682, 0.0632, 0.9102], ["O", 0.1854, 0.7565, 0.7462], ["Lu", 0.5355, 0.8951, 0.8316], ["O", 0.2234, 0.204, 0.5237], ["Lu", 0.8531, 0.8276, 0.8329], ["Lu", 0.8998, 0.6248, 0.6406], ["Lu", 0.2267, 0.7928, 0.8125], ["Lu", 0.6347, 0.6262, 0.5744], ["Lu", 0.8214, 0.3874, 0.9005], ["O", 0.7388, 0.7132, 0.522], ["O", 0.4616, 0.2881, 0.6303], ["O", 0.2529, 0.9611, 0.5906], ["O", 0.2265, 0.1676, 0.6303], ["Lu", 0.1744, 0.0903, 0.7289], ["O", 0.5177, 0.0453, 0.6257], ["O", 0.5258, 0.0136, 0.7759], ["O", 0.4378, 0.7883, 0.9545], ["O", 0.1359, 0.612, 0.4953], ["Lu", 0.138, 0.8283, 0.6292], ["O", 0.8348, 0.3518, 0.7445], ["Hf", 0.7117, 0.4289, 0.7054], ["O", 0.0484, 0.7185, 0.8357], ["O", 0.989, 0.5008, 0.8847], ["Lu", 0.092, 0.3394, 0.8797], ["O", 0.8131, 0.0241, 0.9505], ["O", 0.3405, 0.3146, 0.7443], ["O", 0.7482, 0.9514, 0.5616], ["O", 0.3754, 0.2268, 0.8261], ["O", 0.2506, 0.4288, 0.6001], ["O", 0.9999, 0.0434, 0.5201], ["O", 0.7825, 0.765, 0.6195], ["O", 0.269, 0.6959, 0.8776], ["Lu", 0.4573, 0.8889, 0.7258], ["O", 0.1451, 0.1489, 0.8715], ["Lu", 0.9502, 0.5625, 0.8138], ["O", 0.5359, 0.5165, 0.5269], ["Lu", 0.5334, 0.2843, 0.8651], ["O", 0.1114, 0.2017, 0.7771], ["O", 0.5332, 0.7808, 0.5975], ["O", 0.9402, 0.2537, 0.8493], ["O", 0.0134, 0.5355, 0.7477], ["O", 0.0551, 0.7062, 0.6783], ["Lu", 0.6248, 0.2005, 0.6481], ["Hf", 0.0206, 0.1035, 0.8232], ["Hf", 0.302, 0.84, 0.9173], ["O", 0.0893, 0.1002, 0.9765], ["O", 0.7944, 0.2627, 0.5298], ["O", 0.9116, 0.8645, 0.9947], ["O", 0.2635, 0.703, 0.6015], ["O", 0.2682, 0.553, 0.7768], ["O", 0.7761, 0.5862, 0.693], ["O", 0.4561, 0.4821, 0.823], ["Lu", 0.9788, 0.9436, 0.9276], ["O", 0.6167, 0.4369, 0.8909], ["O", 0.4285, 0.2487, 0.9302], ["Lu", 0.1163, 0.3225, 0.6367], ["O", 0.1341, 0.8387, 0.9321], ["Lu", 0.8497, 0.0993, 0.5636], ["O", 0.6387, 0.9035, 0.6981], ["Lu", 0.4219, 0.4017, 0.5764], ["Lu", 0.788, 0.264, 0.8052], ["O", 0.685, 0.8939, 0.8851], ["O", 0.6068, 0.2782, 0.8016], ["O", 0.0334, 0.1981, 0.6909]]}, "structure_after_r2scan": {"lattice_angstrom": [[11.361, 0.0, 0.0], [0.0, 11.361, 0.0], [0.0, 0.0, 30.124]], "sites_fractional": [["Ge", 0.9747, 0.9831, 0.4664], ["Ge", 0.2713, 0.2642, 0.473], ["Ge", 0.0255, 0.5182, 0.4704], ["Ge", 0.2378, 0.7222, 0.4649], ["Ge", 0.5192, 0.0239, 0.4732], ["Ge", 0.7312, 0.2331, 0.4714], ["Ge", 0.4791, 0.4788, 0.4734], ["Ge", 0.7661, 0.7608, 0.4665], ["Ge", 0.13, 0.3722, 0.4257], ["Ge", 0.3816, 0.1289, 0.425], ["Ge", 0.1285, 0.8768, 0.4254], ["Ge", 0.3747, 0.6129, 0.4211], ["Ge", 0.6236, 0.3765, 0.4263], ["Ge", 0.8673, 0.1251, 0.4221], ["Ge", 0.621, 0.8774, 0.4262], ["Ge", 0.8796, 0.622, 0.4234], ["Ge", 0.0003, 0.25, 0.378], ["Ge", 0.2535, 0.003, 0.3782], ["Ge", 0.0024, 0.7522, 0.377], ["Ge", 0.2474, 0.4939, 0.375], ["Ge", 0.5021, 0.2521, 0.3767], ["Ge", 0.7452, 0.997, 0.3761], ["Ge", 0.5, 0.7488, 0.3779], ["Ge", 0.7504, 0.4986, 0.3777], ["Ge", 0.125, 0.125, 0.33], ["Ge", 0.375, 0.375, 0.33], ["Ge", 0.125, 0.625, 0.33], ["Ge", 0.375, 0.875, 0.33], ["Ge", 0.625, 0.125, 0.33], ["Ge", 0.875, 0.375, 0.33], ["Ge", 0.625, 0.625, 0.33], ["Ge", 0.875, 0.875, 0.33], ["Ge", 0.0, 0.0, 0.2828], ["Ge", 0.25, 0.25, 0.2828], ["Ge", 0.0, 0.5, 0.2828], ["Ge", 0.25, 0.75, 0.2828], ["Ge", 0.5, 0.0, 0.2828], ["Ge", 0.75, 0.25, 0.2828], ["Ge", 0.5, 0.5, 0.2828], ["Ge", 0.75, 0.75, 0.2828], ["Ge", 0.125, 0.375, 0.2357], ["Ge", 0.375, 0.125, 0.2357], ["Ge", 0.125, 0.875, 0.2357], ["Ge", 0.375, 0.625, 0.2357], ["Ge", 0.625, 0.375, 0.2357], ["Ge", 0.875, 0.125, 0.2357], ["Ge", 0.625, 0.875, 0.2357], ["Ge", 0.875, 0.625, 0.2357], ["Ge", 0.0, 0.25, 0.1886], ["Ge", 0.25, 0.0, 0.1886], ["Ge", 0.0, 0.75, 0.1886], ["Ge", 0.25, 0.5, 0.1886], ["Ge", 0.5, 0.25, 0.1886], ["Ge", 0.75, 0.0, 0.1886], ["Ge", 0.5, 0.75, 0.1886], ["Ge", 0.75, 0.5, 0.1886], ["Ge", 0.125, 0.125, 0.1414], ["Ge", 0.375, 0.375, 0.1414], ["Ge", 0.125, 0.625, 0.1414], ["Ge", 0.375, 0.875, 0.1414], ["Ge", 0.625, 0.125, 0.1414], ["Ge", 0.875, 0.375, 0.1414], ["Ge", 0.625, 0.625, 0.1414], ["Ge", 0.875, 0.875, 0.1414], ["Ge", 0.003, 0.002, 0.0954], ["Ge", 0.2469, 0.257, 0.0934], ["Ge", 0.9982, 0.4937, 0.0938], ["Ge", 0.2539, 0.7525, 0.0977], ["Ge", 0.4965, 0.0044, 0.0923], ["Ge", 0.7414, 0.2574, 0.091], ["Ge", 0.5003, 0.4922, 0.0919], ["Ge", 0.7441, 0.7535, 0.0955], ["Ge", 0.1217, 0.3741, 0.0425], ["Ge", 0.3643, 0.1298, 0.0454], ["Ge", 0.1358, 0.8771, 0.0506], ["Ge", 0.3677, 0.624, 0.0516], ["Ge", 0.6054, 0.3637, 0.0346], ["Ge", 0.8781, 0.1312, 0.0498], ["Ge", 0.6235, 0.8789, 0.0454], ["Ge", 0.8603, 0.6156, 0.052], ["Ge", 0.01, 0.2289, 0.9957], ["Ge", 0.2217, 0.0241, 0.9988], ["Ge", 0.0033, 0.7393, 0.0175], ["Ge", 0.2192, 0.538, 0.0023], ["Ge", 0.4837, 0.2061, 0.9835], ["Ge", 0.794, 0.9717, 0.0076], ["Ge", 0.5014, 0.7368, 0.005], ["Ge", 0.7182, 0.5291, 0.9985], ["O", 0.5871, 0.0934, 0.9716], ["O", 0.9735, 0.9769, 0.6024], ["O", 0.1486, 0.4197, 0.6954], ["O", 0.9758, 0.2257, 0.5936], ["Lu", 0.3731, 0.8564, 0.5613], ["O", 0.8618, 0.975, 0.7067], ["Hf", 0.9339, 0.07, 0.6602], ["O", 0.3422, 0.078, 0.7111], ["O", 0.6794, 0.8616, 0.792], ["O", 0.6225, 0.6526, 0.9813], ["Lu", 0.4053, 0.6904, 0.6461], ["O", 0.1004, 0.4083, 0.8115], ["Lu", 0.866, 0.8276, 0.56], ["O", 0.9926, 0.4713, 0.524], ["O", 0.2687, 0.4072, 0.8744], ["O", 0.3218, 0.9108, 0.8615], ["O", 0.3743, 0.3718, 0.4971], ["O", 0.2956, 0.9996, 0.9481], ["Lu", 0.3154, 0.1012, 0.8817], ["Hf", 0.2801, 0.4014, 0.8068], ["O", 0.6362, 0.5837, 0.7708], ["O", 0.8959, 0.7674, 0.9141], ["O", 0.8882, 0.8566, 0.4836], ["O", 0.009, 0.7235, 0.5862], ["O", 0.0806, 0.978, 0.7782], ["Lu", 0.7104, 0.713, 0.9134], ["O", 0.7718, 0.657, 0.8497], ["O", 0.7256, 0.3569, 0.6566], ["Lu", 0.4631, 0.1922, 0.7645], ["O", 0.7746, 0.4392, 0.8392], ["Lu", 0.6474, 0.9181, 0.6242], ["O", 0.9428, 0.9677, 0.862], ["Hf", 0.3379, 0.0502, 0.6439], ["O", 0.0912, 0.6313, 0.9836], ["O", 0.8746, 0.7567, 0.767], ["Lu", 0.4421, 0.5958, 0.7536], ["O", 0.3166, 0.5803, 0.6935], ["O", 0.4865, 0.5464, 0.6128], ["O", 0.5133, 0.063, 0.8753], ["O", 0.4104, 0.7788, 0.7864], ["O", 0.0031, 0.4827, 0.6144], ["Lu", 0.3575, 0.3966, 0.683], ["O", 0.6156, 0.1758, 0.7196], ["O", 0.337, 0.8761, 0.6627], ["O", 0.5201, 0.4399, 0.7138], ["O", 0.7751, 0.534, 0.5895], ["O", 0.8348, 0.0919, 0.7933], ["Lu", 0.6994, 0.7375, 0.7337], ["O", 0.511, 0.7172, 0.7061], ["Lu", 0.877, 0.3951, 0.5712], ["Lu", 0.1304, 0.581, 0.5714], ["Hf", 0.1467, 0.6029, 0.7196], ["O", 0.4497, 0.983, 0.5208], ["O", 0.7024, 0.2182, 0.8905], ["Hf", 0.625, 0.5445, 0.8365], ["O", 0.3268, 0.7542, 0.5088], ["O", 0.6286, 0.1274, 0.491], ["Lu", 0.7018, 0.0213, 0.7477], ["O", 0.0878, 0.9732, 0.6802], ["Lu", 0.1229, 0.1065, 0.5683], ["O", 0.5464, 0.6798, 0.8719], ["O", 0.9713, 0.2935, 0.9455], ["Lu", 0.0055, 0.8509, 0.7323], ["O", 0.7791, 0.5217, 0.9456], ["Lu", 0.0172, 0.3526, 0.7432], ["Lu", 0.0536, 0.6618, 0.9053], ["Lu", 0.3923, 0.5407, 0.8945], ["O", 0.7678, 0.1019, 0.6315], ["O", 0.305, 0.516, 0.9566], ["Hf", 0.66, 0.0576, 0.9117], ["O", 0.171, 0.7658, 0.7461], ["Lu", 0.5241, 0.8853, 0.8334], ["O", 0.2114, 0.2019, 0.5197], ["Lu", 0.8393, 0.829, 0.8316], ["Lu", 0.8858, 0.6266, 0.6382], ["Lu", 0.2285, 0.7483, 0.812], ["Lu", 0.6276, 0.6339, 0.5744], ["Lu", 0.827, 0.3735, 0.9032], ["O", 0.7351, 0.7146, 0.5203], ["O", 0.4498, 0.2958, 0.6316], ["O", 0.2395, 0.9683, 0.5897], ["O", 0.2153, 0.1767, 0.6285], ["Lu", 0.1555, 0.097, 0.7291], ["O", 0.5036, 0.0511, 0.6265], ["O", 0.5077, 0.011, 0.7779], ["O", 0.4298, 0.7781, 0.9561], ["O", 0.135, 0.6215, 0.4924], ["Lu", 0.1242, 0.8365, 0.6279], ["O", 0.8249, 0.3649, 0.7498], ["Hf", 0.6982, 0.4432, 0.7111], ["O", 0.0405, 0.7058, 0.8369], ["O", 0.9824, 0.4921, 0.887], ["Lu", 0.091, 0.3331, 0.8787], ["O", 0.8077, 0.0212, 0.9519], ["O", 0.325, 0.3214, 0.7475], ["O", 0.7346, 0.9577, 0.5607], ["O", 0.3632, 0.2266, 0.8293], ["O", 0.241, 0.4373, 0.5984], ["O", 0.987, 0.0455, 0.5195], ["O", 0.7669, 0.7649, 0.6156], ["O", 0.2576, 0.6805, 0.8836], ["Lu", 0.443, 0.8905, 0.7261], ["O", 0.1348, 0.1417, 0.8707], ["Lu", 0.9365, 0.5568, 0.8162], ["O", 0.5312, 0.5187, 0.5257], ["Lu", 0.5209, 0.2772, 0.869], ["O", 0.0843, 0.2052, 0.777], ["O", 0.5212, 0.7891, 0.5971], ["O", 0.9281, 0.2558, 0.8517], ["O", 0.0052, 0.5428, 0.75], ["O", 0.0431, 0.7098, 0.6769], ["Lu", 0.6131, 0.2094, 0.6522], ["Hf", 0.004, 0.1001, 0.823], ["Hf", 0.2938, 0.8291, 0.9184], ["O", 0.0887, 0.0948, 0.9783], ["O", 0.7901, 0.269, 0.5245], ["O", 0.9117, 0.8631, 0.9969], ["O", 0.2524, 0.7127, 0.5997], ["O", 0.2533, 0.571, 0.7793], ["O", 0.7679, 0.595, 0.6926], ["O", 0.4412, 0.4963, 0.82], ["Lu", 0.973, 0.9375, 0.9281], ["O", 0.5661, 0.4472, 0.8919], ["O", 0.4134, 0.234, 0.9328], ["Lu", 0.1041, 0.3308, 0.6358], ["O", 0.1268, 0.8325, 0.9348], ["Lu", 0.8339, 0.1069, 0.5627], ["O", 0.6274, 0.9058, 0.6983], ["Lu", 0.4139, 0.4085, 0.5771], ["Lu", 0.7738, 0.2665, 0.8068], ["O", 0.6815, 0.8908, 0.8861], ["O", 0.5917, 0.2806, 0.8048], ["O", 0.0179, 0.2081, 0.6893]]}, "definitions": "The barrier for holes is the channel's valence edge less the insulator's, and that for electrons is the insulator's conduction edge less the channel's. By our own rule, the glass's valence edge passes over one filled level for every 20 anions, which in oxides usually puts it 0.2 to 0.7 eV under the highest, and with nitrogen can put it further. Its conduction edge passes over up to as many empty levels that are spread over fewer than ten atoms.", "run_times": ["r²SCAN and HSE06 on the channel's crystal in our DFT code (8 atoms): 44 s on 16 vCPUs (Intel Xeon).", "melt, quench and vibrations of the glass with PET-MAD, 6 runs (104 atoms): 2,492 to 2,646 s each on 4 vCPUs (AMD EPYC).", "r²SCAN relaxation of the glass in our DFT code, 6 runs (104 atoms): 141 to 782 s each on 16 vCPUs (AMD EPYC, Intel Xeon).", "levels of the glass in our DFT code, once with HSE06 and twice with dielectric-dependent PBE0, 6 runs (104 atoms): 577 to 1,160 s each on 16 vCPUs (AMD EPYC, Intel Xeon).", "melt and quench of the insulator on the channel with PET-MAD, 10 runs (221 atoms): 728 to 1,458 s each on 16 vCPUs (AMD EPYC, Intel Xeon).", "r²SCAN relaxation of the stack in our DFT code, 10 runs (221 atoms): 308 to 902 s each on 16 vCPUs (AMD EPYC, Intel Xeon)."]}